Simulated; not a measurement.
{"formula": "HgTe", "space_group": "P3_221", "property": "point defect", "of": {"defect": "Li on Hg's site"}, "method": {"name": "HSE06 supercell at one k-point, with the atoms held where r²SCAN+rVV10 left them after a search in PBEsol, and corrected for its size", "program": "VASP 6.6.1, with our DFT code for the band gap and the permittivities, and pydefect 0.10.1 for the correction", "known_error": "Only two deep acceptors' levels were checked, which were 0.06 and 0.13 eV deeper than measured."}, "notes": ["Charges from +1 to −1 were calculated, in a supercell of 54 atoms whose images lie 13.0 Å apart. There, at one mean-value k-point, away from Γ, VASP relaxed eight defect structures with PBEsol, and then, with r²SCAN+rVV10, the best at each charge that the defect held. A relaxation stops, often at its first step in the second functional, once it is predicted to gain under 4 meV more in the first or 8 meV in the second, and that gain is counted. One that runs out of steps may have up to 50 meV left. The size correction (after Kumagai and Oba) uses a static permittivity of 28 to 42 by axis.", "The remaining notes are on the crystal's structure and ground state.", "Without spin–orbit coupling, a narrow gap in r²SCAN+rVV10 of a compound of Sb, Te, Hg or Tl can be too wide as well as too narrow."], "caution": "Some of these results are doubtful; see the notes after them.", "structure": {"cell": {"a": 4.558, "c": 10.284}, "sites": [["Hg", "3a", 0.3374, 0, "2/3"], ["Te", "3b", 0.4695, 0, "1/6"]], "relaxed_in": "r²SCAN+rVV10", "starting_structure": "a calculated one from the Materials Project"}, "values": {"host_band_gap_eV": 0.95, "stable_charges": [1, -1], "transition_levels": [{"charges": "+1/-1", "above_valence_band_eV": 0.15, "below_conduction_band_eV": 0.8}]}, "ground_state": {"method": "r²SCAN+rVV10", "program": "our DFT code", "energy_above_hull_meV_per_atom": 9, "magnetic_order": "none"}, "notes_on_the_results": {"notes": ["VASP then ran HSE06 on two of the defect's structures and on the perfect cell, with the atoms held. Those are the states that were stable in r²SCAN or might become so, and the hybrid hasn't tested any other charge. The valence-band top is the perfect cell's highest level, moved by r²SCAN's step from its k-point to the true top, and the gap of 1.0 eV is HSE06's by our DFT code. These values leave out spin–orbit coupling, which narrows the ground state's gap by 0.04 eV.", "As the Fermi level rises through the gap, the defect's charge goes from +1 to −1. (+1/−1) lies 0.15 eV above the valence-band top and 0.80 eV below the conduction-band bottom. It takes more than one electron at once (negative U), and there the charge 0 lies 0.14 eV higher by a hydrogen-like estimate.", "Counting from the valence-band top, the study from r²SCAN+rVV10's energies, in the same gap, has (+1/−1) at 0.06 eV.", "At a charge of −1, it has 4 Te at 2.74 to 2.98 Å, where Hg had 4 Te at 2.73 to 3.19 Å, and lies 0.4 Å off the site. At a charge of +1, it has 5 Te at 2.76 to 3.38 Å, where Hg had 4 Te at 2.73 to 3.19 Å, and lies 0.9 Å off the site, and one Hg atom has moved 1.0 Å away from the defect's site.", "Places off the site weren't searched at a charge of −1, and so small an ion may lie lower at one. This Li has no valence electron left to give once the defect's charge is −1, so at +1 the further holes are on the host's atoms, some of which may have formed a new bond. Only the nearest neighbours are listed, so longer bonds may be left out.", "The remaining notes are on the crystal's structure and ground state.", "The crystal lies 9 meV per atom above another structure of this formula, a measured one (COD 1537778) in space group F-43m."]}, "run_times": {"this_property": ["Our DFT code, r²SCAN single point, 2 runs (6 atoms): 9 s (75 k-points) and 18 s (243 k-points) on 4 vCPUs (Intel Xeon Platinum 8488C).", "Our DFT code, r²SCAN single point with band energies, 3 runs (6 atoms, 144 k-points): from 12 s (bands at 18 k-points) to 29 s (bands at 113 k-points) on 4 vCPUs, summing to 59 s.", "Our DFT code, HSE06 single point with band energies (6 atoms, 108 k-points, bands at 4 k-points): 56 s on 16 vCPUs (AMD EPYC).", "Our DFT code, r²SCAN DFPT Γ-point phonons, permittivity and Born charges with their ground state (6 atoms, 144 k-points, 576-point k-mesh for the density and further k-points of its own for the field's response): 76 s on 16 vCPUs (AMD EPYC).", "pydefect, finite-size charge corrections, 9 runs: 2 to 3 s each on 4 vCPUs, summing to 22 s.", "Its runs, timed or not, include those on the perfect crystal, and the semilocal search for the defect's structures."]}}